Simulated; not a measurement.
{"formula": "MgMn2S4", "space_group": "Imma", "property": "effective masses", "method": {"name": "r²SCAN without spin–orbit coupling or phonons, as the bare bands' conductivity masses, averaged over each edge's carriers at 300 K", "program": "The DFT code and BoltzTraP2 26.3.1", "known_error": "We have no test on magnets, whose masses depend strongly on the functional."}, "notes": ["A carrier's mass is the harmonic mean over directions.", "The distance to the next band is the least at one k-point, among the states within 0.1 eV of the edge.", "The moments are held in their order, which a real crystal may have lost at 300 K. Another order, even of nearly the same energy, can halve or double a heavy mass.", "The remaining notes are on the crystal's structure and ground state.", "r²SCAN can choose the wrong magnetic order, or give one to a crystal that really has none."], "caution": "Some of these results are doubtful; see the notes after them.", "structure": {"cell": {"a": 7.07, "b": 7.352, "c": 10.174}, "sites": [["Mg", "4a", 0, 0, 0], ["Mn", "4b", 0, 0, 0.5], ["Mn", "4c", 0.25, 0.25, 0.25], ["S", "8h", 0, 0.0316, 0.2507], ["S", "8i", 0.2489, 0.25, 0.4839]], "relaxed_in": "r²SCAN", "starting_structure": "a calculated one from the Alexandria database"}, "values": {"electron_mass_mₑ": 0.83, "electron_masses_by_direction_mₑ": {"along a": 0.49, "along b": 0.94, "along c": 1.9}, "electron_density_of_states_mass_mₑ": 1.4, "effective_density_of_conduction_states_at_300_K_per_cm3": 4e+19, "distance_to_the_next_conduction_band_of_its_spin_eV": 0.0, "hole_mass_mₑ": 1.0, "hole_masses_by_direction_mₑ": {"along a": 0.69, "along b": 0.7, "along c": 34}, "hole_density_of_states_mass_mₑ": 1.6, "effective_density_of_valence_states_at_300_K_per_cm3": 5.2e+19, "distance_to_the_next_valence_band_of_its_spin_eV": 0.02}, "ground_state": {"method": "r²SCAN", "program": "dft", "energy_above_hull_meV_per_atom": 42, "magnetic_order": "antiferromagnetic"}, "notes_on_the_results": {"notes": ["Two bands of one spin meet at the conduction bottom, to within 5 meV.", "The gap of these bands, 0.13 eV, is well under HSE06's, 0.73, but HSE06 can overstate the gaps of such compounds, so either may be the nearer.", "The real crystal may be a metal, without these band edges.", "The magnetic cell is twice as large as the crystal's primitive cell. That folds the bands, so the next band can be the same one, brought from another wavevector.", "The remaining notes are on the crystal's structure and ground state.", "Learned potentials relaxed some other structures of this formula and put them higher, and DFT didn't calculate them, so one may still be lower.", "In its magnetic order, a distortion shifts atoms by up to 0.05 Å, which is averaged out in the structure that is given.", "Calculated moments can open a gap as narrow as this crystal's in one that is really a metal, as r²SCAN's do in TaSe₂, though a real gap may also be wider."]}, "run_times": {"this_property": ["r²SCAN single point with band energies, 6 runs (28 atoms, 192 k-points, spin-polarised): from 1.7 min (bands at 75 k-points) to 7.5 min (bands at 320 k-points) on 16 vCPUs, summing to 22 min.", "BoltzTraP2, band interpolation and Boltzmann transport (28 atoms, 12 bands, 470 irreducible k-points): 8 s on 4 vCPUs (AMD EPYC).", "Together these used 6.0 vCPU-hours."]}}